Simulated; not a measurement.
{"formula": "CaMgZn10", "space_group": "Pmmm", "property": "optical response and colour of a metal", "method": {"name": "r²SCAN", "program": "dft", "known_error": "In our tests on 21 metals, its reflectance near 633 nm missed the measured one by 4 percentage points in the median, but by 19 to 28 in copper, TiN and AuAl₂, and in an earlier test by 38 in VN."}, "notes": ["The spectrum is that of independent particles, without local fields or spin–orbit coupling. The free electrons' damping isn't calculated, but taken as 0.1 eV. The transitions between bands are smeared by 0.1 eV, and their lifetimes, which would smooth peaks and dips, are left out.", "A reflectance is a flat surface's at normal incidence, and the colour is that of its mirror reflection in daylight. They and ε are means over polarisations. The film is free-standing and has that mean ε, and the sunlight is AM1.5G. The sphere is far smaller than the wavelength, and a value for a range is a mean over photon energy. The dip is the lowest clear local minimum from 390 to 750 nm, and its place is only rough.", "The lowest plasmon is taken as the first energy at which ε₁ rises through zero with an ε₂ under 2, or under 5 if that zero is sharp. The strongest peak of energy loss can lie far higher. Over 8 eV ε₁ often grazes zero, so the plasmon can be many eV wide, and another zero could have counted. Its energy hasn't been tested against measurement."], "values": {"unscreened_plasma_energy_of_free_electrons_eV": 5.94, "least_unscreened_plasma_energy_over_polarisations_eV": 5.41, "polarisation_of_plasmon_and_onset": "along a", "lowest_plasmon_eV": 11.71, "interband_onset_eV": null, "reflectance_percent": {"450 nm": 70, "550 nm": 66, "633 nm": 65, "650 nm": 66}, "permittivity_at_633_nm": {"ε1": -9.0, "ε2": 24}, "dip_in_reflectance": {"wavelength_nm": 610, "reflectance_percent": 65}, "interband_ε2": {"0.5 eV": 124, "0.75 eV": 56, "1 eV": 37, "1.25 eV": 29, "1.5 eV": 28, "2 eV": 23, "3 eV": 14, "5 eV": 3.5}, "plasmonic_quality_−ε1/ε2_at_633_nm": 0.38, "colour_CIELAB": {"L*": 85, "a*": 0, "b*": -3, "C*": 3}, "sunlight_absorbed_by_an_opaque_piece_percent": 27, "daylight_through_a_10_nm_film_percent": 16, "width_of_hyperbolic_range_eV": 0.0, "absorption_of_a_small_sphere_in_water_um2_per_um3": {"400 to 700 nm": 11, "700 to 1350 nm": 3.7}, "mean_interband_ε2_from_800_to_2500_nm": 48}, "structure": {"cell": {"a": 4.197, "b": 5.182, "c": 9.089}, "sites": [["Ca", "1a", 0, 0, 0], ["Mg", "1g", 0, 0.5, 0.5], ["Zn", "1d", 0.5, 0, 0.5], ["Zn", "1f", 0.5, 0.5, 0], ["Zn", "2q", 0, 0, 0.3437], ["Zn", "2r", 0, 0.5, 0.1817], ["Zn", "4v", 0.5, 0.247, 0.2477]], "relaxed_in": "r²SCAN", "starting_structure": "a calculated one from the Alexandria database"}, "ground_state": {"method": "r²SCAN", "program": "dft", "energy_above_hull_meV_per_atom": 62, "magnetic_order": "none"}, "notes_on_the_results": {"notes": ["The free electrons' plasma energy is 5.94 eV (6.7 along a, 5.4 along b and 5.6 along c). The plasmon is given for light polarised along a, where the crystal conducts best. With the transitions between bands, the lowest plasmon lies at 11.71 eV, where that polarisation's ε₁ rises through zero and ε₂, with the free electrons' part, is 0.63.", "For light polarised along a, the ε₂ of the transitions between bands is already over 1 at 0.3 eV, the lowest energy that is looked at, so no onset is given. A clear window, in which it stays under 1 just above the plasmon, is looked for only where the plasmon lies under 5 eV.", "At 633 nm, depending on the polarisation, it reflects 59% along a, 67% along b and 69% along c, a contrast of 9 points by the unrounded values.", "The absorption of a small sphere of it in water has no strong, clear peak between 0.5 and 5 eV, but rises to 105 μm² per μm³ by 5 eV. The sphere's plasmon needs ε₁ near −3.5 and a small ε₂."]}, "run_times": {"this_property": ["r²SCAN single point with independent-particle optics (12 atoms, 320 k-points, 160-point k-mesh for the optics, 138 bands, k·p interpolation between the k-points): 1.9 min on 4 vCPUs (AMD EPYC)."]}}